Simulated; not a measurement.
{"property": "capture of carriers at a defect's level", "host": "3C-SiC", "formula": "SiC", "space_group": "F-43m", "defect": "Ni on a site of Si", "symbol": "Ni_Si", "level": "(+1/0)", "series": ["Capture at the levels of Ni_Si in 3C-SiC", "Capture at the (+1/0) level of Ni_Si in 3C-SiC, alone and with a neighbouring defect", "Capture at the (+1/0) level of defects on a site of Si in 3C-SiC", "Capture at the (+1/0) level of Ni on a group-IV site, in several hosts"], "method": "Every value is calculated by DFT, and not measured, in our plane-wave PAW DFT code. Each is under its method's name: the screened hybrid HSE06; DD-r²SCAN, which is r²SCAN with a share of 1/ε∞ = 0.153 of unscreened exact exchange; the middle-range hybrid HISS; or plain r²SCAN, whose gap is too narrow. The cell has 216 sites, on r²SCAN's lattice, with a shifted 2×2×2 k-mesh and smooth cutoffs centred on 390 eV (HSE06 and HISS) and 480 eV (DD-r²SCAN and r²SCAN). Each charge's start came from a search of many sites, shapes and spins in r²SCAN and HSE06. HSE06 relaxed those starts. To find two states that a downhill path joins, one charge's structure is then given the other charge and relaxed. Each method relaxed both states at those spins, and followed each along the line through the minima, with closed shells kept unpolarised. Lower electronic states were searched for at both minima's structures, and not at the other points. The points take a looser SCF tolerance than the default, which moved a test's energy by under 0.2 meV. Where the carrier leaves its orbital on the defect, the difference of the two curves is extended as a straight line. Levels have Kumagai and Oba's correction (Phys. Rev. B 89, 195205), and count from that method's own band edges. The ions beyond the cell are added, as a second vibration that a point charge displaces, to the relaxation energies, Huang–Rhys factors, light, barriers and cross-sections. Cross-sections follow Alkauskas, Yan and Van de Walle (Phys. Rev. B 90, 075202), on each method's anharmonic curves. All take HSE06's electron–phonon coupling with the bands within 26 meV of the edge, uncorrected for the cell's charge, and a point charge's Sommerfeld factor at HSE06's harmonic mean mass. That analysis is by our own code. There is no spin–orbit coupling, dispersion term, vibrational entropy or narrowing of the gap by vibrations.", "lab_check": {"result": "This kind missed most of the marks that were set before it was compared with measurements. Only its levels passed. The figures are HSE06's, mostly for Si, Ge and GaN, and no gate oxide or silicon nitride was checked.", "levels": "Passed in HSE06 and DD-r²SCAN, and missed in the other two. 55 of 57 were found, and missed by 0.13 eV on average (10% of the gap), and by up to 0.67. DD-r²SCAN's missed by 0.13, HISS's by 0.18 and r²SCAN's by 0.28. Differences within a host missed by 0.14 eV, which is 90% of their mean size, though those over 0.2 eV had the right sign in 93% of pairs. The only three in oxides (Ga₂O₃ and ZnO) were all about 0.4 eV too shallow (34 to 71% of their depth). HSE06's gaps of GaN and AlN are 8% too narrow, and the other hybrids' 5 to 16% too wide. Oxides' gaps may be further off.", "relaxation_energies": "Missed. 20 were too large by 0.17 eV on average (53% of the measured mean), as an offset and not a factor, and the other hybrids' were larger still. In GaN about 0.07 eV of that comes from how the measured ones are defined. Changes within a host were good to 28%, and those over 0.1 eV had the right sign in 96% of pairs. Ten phonon energies were 37% too low, largely as they leave out the ions beyond the cell.", "light": "Missed. All 16 energies were too low, by 0.45 eV on average (17%; DD-r²SCAN's missed by 12% and HISS's by 11%) and by up to 1.3 in ZnO, though changes over 0.2 eV within a host all had the right sign. Ten widths in GaN were within 11% on average, but their order was unreliable.", "cross_sections": "Missed badly. 30 of 44 got a value. The 16 that release under three times their relaxation energy were off by a median factor of 10, and by up to 10⁵. The other 14 were off by a median factor of about 6,000, and by up to 10¹⁰ or more, nearly all too low, as were all 7 at attractive centres.", "barriers": "Missed. The cross-sections' own had a value for only 11, which missed by 0.02 eV on average, or as much as their size. Of the 16 classical barriers on the curves, 8 were under 0.1 eV, and the rest were 0.12 to 2.3 eV. So a high barrier or a small cross-section here doesn't show that the real capture is slow."}, "known_error": "A random sample, of 69 levels of 25 defects, was repeated in HSE06 in a cell about twice as large, at one k-point. In gaps over 2 eV the levels moved by 0.3% of the gap on average, the relaxation energies by 1.5% of their mean and the barriers by 5% of theirs. In narrower gaps those were 1.3%, 7% and 27%, the last mostly in a few cases. Cross-sections typically moved under twofold, but at worst by over 10⁵ (in Ge). By the later, fuller set of those repeats, about one in nine distances between the minima, and one in seven Huang–Rhys factors, moved by 10% or more. Searching 26 crossings in all coordinates changed their barriers by about 20% of their mean, and lowered 5 by over 0.1 eV. In a small cell, VASP's HSE06 repeated 172 sums of the two relaxation energies to 0.3% of their mean in the wider gaps, and to 0.5% in the narrower. In one more it ended in another electronic state, and was 55% higher. A barrier that rests on an extended curve is rough. Searching 47 defects again, with three times the random moves, found a state that was over 0.1 eV lower at 5 of their 154 stable charges (3%), all in oxides.", "definitions": "Q is the mass-weighted distance along the straight line from the higher charge's minimum (x = 0) to the lower's (x = 1). A charge's relaxation energy is its energy at the other's structure above its own minimum. Its phonon energy is from the cell's curvature along Q about that minimum, and its Huang–Rhys factor counts the phonons in its relaxation. A barrier on the curves is the least classical energy at which the two states meet, with the carrier at its band's edge. Tunnelling or a crossing off the line can make a real activation energy far lower, and a repulsive centre's field adds to it. Marcus's is (released − λ)²/4λ, for the mean relaxation energy λ, where the two are within twofold. A capture is inverted if it releases more than the final charge's relaxation energy. Light's energies are vertical ones, between the level and that band's edge. They're given where they lie in the gap and both charges keep the carrier on the defect, and don't show that it glows. A width is at half height, for a Gaussian. It takes one vibration along the line for all those in the cell, and so is narrower than they would give wherever soft and stiff ones both take part. A cross-section is for direct capture by many phonons alone, into one final structure, and is the coefficient over √(3kT/m), with the density-of-states mass. It leaves out capture through excited or hydrogen-like states, other vibrations, Auger capture and light, so a real one can be far larger. The carrier is taken to be in its band, though many oxides trap holes by themselves. A host's atom between the sites, with an empty site beside it, has sometimes just swung aside by about 1 Å, with its bonds whole. A small v is a vacancy.", "band_gap_eV": {"HSE06": 2.23, "DD-r²SCAN": 2.6, "HISS": 2.75, "r²SCAN": 1.72}, "level_above_valence_band_eV": {"HSE06": 0.5, "DD-r²SCAN": 0.61, "HISS": 0.56, "r²SCAN": 0.41}, "distance_between_the_minima_u½Å": {"HSE06": 0.78, "DD-r²SCAN": 0.76, "HISS": 0.84, "r²SCAN": 1.16}, "longest_move_of_an_atom_Å": {"HSE06": 0.06, "DD-r²SCAN": 0.06, "HISS": 0.06, "r²SCAN": 0.08}, "part_of_each_relaxation_energy_from_ions_beyond_the_cell_eV": 0.08, "states": [{"charge": 1, "net_spin_μB": 1, "structure_in_HSE06": "One Ni lies on a 4-fold site of Si, with 4 C at 1.92 to 1.93 Å.", "relaxation_energy_eV": {"HSE06": 0.27, "DD-r²SCAN": 0.26, "HISS": 0.29, "r²SCAN": 0.22}, "phonon_energy_meV": {"HSE06": 51, "DD-r²SCAN": 52, "HISS": 50}, "Huang_Rhys_factor": {"HSE06": 4.3, "DD-r²SCAN": 4.2, "HISS": 4.9}}, {"charge": 0, "net_spin_μB": 2, "structure_in_HSE06": "One Ni lies on a 4-fold site of Si, with 4 C at 1.95 to 1.97 Å.", "relaxation_energy_eV": {"HSE06": 0.29, "DD-r²SCAN": 0.29, "HISS": 0.33, "r²SCAN": 0.24}, "phonon_energy_meV": {"HSE06": 55, "DD-r²SCAN": 57, "HISS": 55}, "Huang_Rhys_factor": {"HSE06": 4.5, "DD-r²SCAN": 4.4, "HISS": 5.1}}], "electron_capture": {"reaction": "Ni_Si(+1) + e⁻ → Ni_Si(0)", "centre": "attractive", "energy_released_eV": {"HSE06": 1.73, "DD-r²SCAN": 1.99, "HISS": 2.19, "r²SCAN": 1.31}, "barrier_rests_on_an_extended_curve_in": "HSE06, DD-r²SCAN and HISS", "barrier_on_the_curves_eV": {"HSE06": 1.68, "DD-r²SCAN": 2.33, "HISS": "over 2.5"}, "Marcus's_barrier_eV": {"HSE06": 1.88, "DD-r²SCAN": "over 2.5", "HISS": "over 2.5", "r²SCAN": 1.27}, "emitted_light_eV": {"HSE06": 1.43, "DD-r²SCAN": 1.69, "HISS": 1.86, "r²SCAN": 1.07}, "its_width_at_0_K_eV": {"HSE06": 0.34, "DD-r²SCAN": 0.35, "HISS": 0.36}, "absorbed_light_that_frees_the_carrier_eV": {"HSE06": 1.99, "DD-r²SCAN": 2.25, "HISS": 2.48, "r²SCAN": 1.53}, "doubts_on_the_cross_section": "In HSE06 the capture releases over three times its relaxation energy, where one vibration gives far too little, and other routes usually take over. The coupling is that of one of several orbitals of nearly the same energy, so the carrier's own may differ. An attractive centre often captures much faster through its hydrogen-like states.", "direct_multiphonon_cross_section_at_300_K_cm²": {"HSE06": 5.1e-23, "DD-r²SCAN": "under 1e-24", "HISS": "under 1e-24"}, "in_HSE06": {"coupling_eV_per_u½Å": 0.019, "coupling_taken_at": "Ni_Si(0)", "Sommerfeld_factor_at_300_K": 8.8, "coefficient_at_300_K_cm³_per_s": 1.1e-15, "cross_section_cm²": {"150 K": 3.8e-23, "450 K": 1.4e-22}, "its_activation_energy_near_300_K_eV": 0.04}}, "hole_capture": {"reaction": "Ni_Si(0) + h⁺ → Ni_Si(+1)", "centre": "neutral", "energy_released_eV": {"HSE06": 0.5, "DD-r²SCAN": 0.61, "HISS": 0.56, "r²SCAN": 0.41}, "barrier_rests_on_an_extended_curve_in": "HSE06, DD-r²SCAN and HISS", "barrier_on_the_curves_eV": {"HSE06": 0.07, "DD-r²SCAN": 0.13, "HISS": 0.07}, "Marcus's_barrier_eV": {"HSE06": 0.04, "DD-r²SCAN": 0.1, "HISS": 0.05, "r²SCAN": 0.04}, "emitted_light_eV": {"HSE06": 0.24, "DD-r²SCAN": 0.35, "HISS": 0.27, "r²SCAN": 0.2}, "absorbed_light_that_frees_the_carrier_eV": {"HSE06": 0.79, "DD-r²SCAN": 0.91, "HISS": 0.89, "r²SCAN": 0.65}, "doubts_on_the_cross_section": "The coupling is that of one of several orbitals of nearly the same energy, so the carrier's own may differ.", "direct_multiphonon_cross_section_at_300_K_cm²": {"HSE06": 4.4e-16, "DD-r²SCAN": 2.3e-16, "HISS": 4.2e-16}, "its_range_among_the_hybrids_in_decades": 0.3, "in_HSE06": {"coupling_eV_per_u½Å": 0.055, "coupling_taken_at": "Ni_Si(0)", "Sommerfeld_factor_at_300_K": 1.0, "coefficient_at_300_K_cm³_per_s": 3.9e-09, "cross_section_cm²": {"150 K": 5e-16, "450 K": 4.7e-16}, "its_activation_energy_near_300_K_eV": 0.0}}, "agreement_between_methods": {"the_level_lies": {"in the gap's lower half": "HSE06, DD-r²SCAN, HISS and r²SCAN"}, "the_lower_barrier_on_the_curves_is": {"the hole's": "HSE06, DD-r²SCAN and HISS"}, "the_electron's_capture_is": {"inverted": "HSE06, DD-r²SCAN, HISS and r²SCAN"}, "the_hole's_capture_is": {"inverted": "HSE06, DD-r²SCAN, HISS and r²SCAN"}, "range_of_λ_among_the_hybrids_as_percent_of_its_mean": 11}, "atoms_in_HSE06": {"orbital_that_takes_the_carrier": "By Löwdin's projections at x = 0.5 and one k-point, which can make like atoms differ, it has 25% on C3 (mostly p), 25% on C2 (mostly p) and 18% on Ni1 (mostly d), and 6% on the half of the atoms that is furthest from the defect.", "bonds_and_near_distances_that_change_most_Å_from_+1_to_0": ["C3–Si4 1.917 → 1.860", "Si2–C2 1.917 → 1.860", "C4–Ni1 1.925 → 1.970", "C2–Si1 1.917 → 1.884", "C3–Si3 1.916 → 1.884", "Si5–C3 1.887 → 1.860"], "columns": "atom | place at x = 0, in Å from the defect's middle | move to x = 1, in Å | moments at x = 0 and 1, in μB | Bader charges likewise", "nearest_atoms": ["Ni1 | 0.00 0.00 0.00 | -0.01 0.01 0.04 | 0.75 1.33 | 0.70 0.78", "C1 | 1.11 -1.11 -1.11 | -0.02 0.02 -0.02 | 0.21 0.16 | -2.36 -2.43", "C2 | -1.14 -1.05 1.14 | -0.04 -0.05 0.00 | -0.02 0.16 | -2.17 -2.43", "C3 | 1.05 1.14 1.14 | 0.05 0.04 0.00 | -0.03 0.16 | -2.17 -2.43", "C4 | -1.14 1.14 -1.05 | 0.00 0.00 -0.04 | -0.03 -0.13 | -2.17 -2.21", "Si1 | 0.00 -2.15 2.21 | -0.03 0.01 -0.01 | 0.00 0.01 | 2.84 2.84", "Si2 | -2.21 -2.15 -0.01 | -0.01 -0.01 0.03 | 0.00 0.03 | 2.84 2.86", "Si3 | 2.15 0.00 2.21 | -0.01 0.03 -0.01 | 0.00 0.01 | 2.84 2.84", "Si4 | 2.15 2.21 -0.01 | 0.01 0.01 0.03 | 0.00 0.03 | 2.84 2.86", "Si5 | -0.06 2.22 2.22 | 0.03 -0.01 -0.01 | 0.01 0.03 | 2.86 2.86"]}, "curves_in_HSE06": {"columns": "x | Q in u½Å | the cell's energy in eV above its own minimum, of Ni_Si(+1) | of Ni_Si(0). Brackets mark a point that the curve leaves out, as one charge's electrons are changing their state there or before it, and a dash one that wasn't obtained.", "points": ["-3.70 | -2.89 | 2.592 | –", "-2.71 | -2.11 | 1.397 | –", "-1.78 | -1.39 | 0.602 | –", "-0.87 | -0.68 | 0.142 | (0.585)", "0.00 | 0.00 | 0.000 | 0.211", "0.25 | 0.19 | 0.012 | 0.120", "0.50 | 0.39 | 0.047 | 0.054", "0.75 | 0.58 | 0.105 | 0.014", "1.00 | 0.78 | 0.185 | 0.000", "1.81 | 1.41 | (0.482) | 0.147", "2.62 | 2.04 | – | 0.611", "3.42 | 2.67 | – | 1.409", "4.26 | 3.32 | – | 2.608"]}, "repeats": {"HSE06_in_90_sites_at_one_k_point": {"level_above_valence_band_eV": 0.52, "distance_u½Å": 0.69, "relaxation_energies_eV": [0.27, 0.29], "barriers_eV": {"hole": 0.07}, "sum_of_that_cell's_own_two_relaxation_energies_at_those_structures_eV": {"HSE06 in our DFT code": 0.342, "HSE06 in VASP 6.6.1, at 600 eV": 0.341, "the RPA on HSE06's orbitals, in our DFT code, for which one k-point is rough, above all in a narrow gap": 0.355}}, "HSE06_in_512_sites_at_one_k_point": {"level_above_valence_band_eV": 0.51, "distance_u½Å": 0.81, "relaxation_energies_eV": [0.26, 0.28], "barriers_eV": {"hole": 0.07}, "cross_sections_at_300_K_cm²": {"electron": 1.2e-23, "hole": 7.1e-16}}}, "host_crystal": {"primitive_cell_Å": ["2.1783 -2.1783 0.0000", "-2.1783 0.0000 -2.1783", "2.1783 2.1783 0.0000"], "supercell_matrix": [[-3, 0, 3], [-3, 0, -3], [-3, -6, -3]], "nearest_image_Å": 13.1, "means_over_directions_in_r²SCAN": {"optical_permittivity": 6.55, "static_permittivity": 9.86, "mean_longitudinal_optical_phonon_meV": 121}, "masses_of_one_band_and_valley_in_HSE06": {"electron": {"density_of_states": 0.32, "harmonic_mean": 0.28}, "hole": {"density_of_states": 1.7, "harmonic_mean": 0.46}}}, "notes_on_the_results": {"notes_with_values_in_HSE06_unless_they_name_another_method": ["In r²SCAN the two states didn't keep one localised orbital and their own minima along the line, so there are no curves."]}, "run_times": ["HSE06 relaxation and search for lower electronic states in our DFT code, 3 runs (216 atoms): 60 to 76 s each on one H200.", "HSE06 in our DFT code: both charges' relaxations, the points of both curves, and the searches for lower electronic states, 3 runs (90 to 512 atoms): 96 to 911 s each on one H200.", "HSE06 relaxation of the perfect supercell, and band edges in the primitive cell, in our DFT code, 3 runs (90 to 512 atoms): 11 to 16 s each on one H200.", "HSE06 electron–phonon couplings with the band edges in our DFT code, 2 runs (216 to 512 atoms): 108 to 288 s each on one H200.", "DD-r²SCAN in our DFT code: both charges' relaxations, the points of both curves, and the searches for lower electronic states (216 atoms): 851 s on one H200.", "DD-r²SCAN relaxation of the perfect supercell, and band edges in the primitive cell, in our DFT code (216 atoms): 14 s on one H200.", "HISS in our DFT code: both charges' relaxations, the points of both curves, and the searches for lower electronic states (216 atoms): 579 s on one H200.", "HISS relaxation of the perfect supercell, and band edges in the primitive cell, in our DFT code (216 atoms): 27 s on one H200.", "r²SCAN in our DFT code: both charges' relaxations, the points of both curves, and the searches for lower electronic states (216 atoms): 2,913 s on 32 vCPUs (Intel Xeon).", "r²SCAN relaxation of the perfect supercell, and band edges in the primitive cell, in our DFT code (216 atoms): 96 s on 32 vCPUs (Intel Xeon).", "two points in the RPA on HSE06's orbitals in our DFT code, in the small cell, 2 runs (90 atoms): 154 s each on one H200."]}